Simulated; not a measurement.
{"formula": "CaAu2SnS4", "space_group": "I222", "property": "Seebeck coefficient against doping and temperature", "of": {"carriers": "electrons"}, "method": {"name": "Boltzmann equation at a constant relaxation time, on HSE06's bands with spin–orbit coupling, as our own script fitted them to its levels and r²SCAN's", "program": "The DFT code and BoltzTraP2 26.3.1", "known_error": "In our only tests with gaps over 1 eV in r²SCAN, on three oxides and TiCoSb, whose gaps reach 2.2 eV, it fell short of all 14 measured coefficients, typically by a third."}, "notes": ["Each mass is that of one parabolic band with as many electrons and the same conductivity or Seebeck coefficient.", "The values without an axis are for grains of all orientations side by side.", "While one sign of carrier conducts, the coefficient depends on how the relaxation time changes with energy, and not on its length. The second set of values has scattering in proportion to the density of states, which in doped crystals missed measurements by more, nearly always falling short, and sometimes had the wrong sign.", "The highest power factor is sought among the dopings of 10¹⁷ to 10²¹ per cm³ that give the coefficient the carriers' own sign, and leave the Fermi level within 0.5 eV of the gap.", "Doping only moves the Fermi level in the static crystal's bands, which is crude at 10²¹ per cm³. Phonon drag and polarons are left out, and whether the crystal can be so doped or so heated isn't calculated.", "The remaining notes are on the crystal's structure and ground state.", "The gap in r²SCAN+rVV10 is typically 20 to 30% too narrow, by our tests."], "caution": "Some of these results are doubtful; see the notes after them.", "values": {"net_doping_per_cm3": [1e+18, 1e+19, 1e+20, 1e+21], "seebeck_coefficient_microvolt_per_K": {"300 K": [-397, -206, -63, null], "600 K": [-484, -289, -116, -33], "900 K": [-538, -342, -159, -49]}, "seebeck_coefficient_with_scattering_by_density_of_states_microvolt_per_K": {"300 K": [-355, -166, -35, null], "600 K": [-435, -240, -70, 54], "900 K": [-483, -286, -102, 42]}, "seebeck_coefficient_by_axis_microvolt_per_K": {"a": {"300 K": [-399, -207, -64, null], "600 K": [-486, -290, -118, -38], "900 K": [-541, -344, -162, -55]}, "b": {"300 K": [-394, -203, -60, null], "600 K": [-480, -284, -111, -28], "900 K": [-533, -336, -154, -41]}, "c": {"300 K": [-403, -213, -69, null], "600 K": [-494, -298, -123, -30], "900 K": [-547, -350, -166, -55]}}, "conductivity_over_relaxation_time_1e18_per_ohm_m_s": {"300 K": [0.065, 0.64, 5.9, null], "600 K": [0.061, 0.6, 5.5, 24], "900 K": [0.054, 0.54, 4.9, 22]}, "conductivity_over_relaxation_time_by_axis_1e18_per_ohm_m_s": {"a": {"300 K": [0.079, 0.79, 7.3, null], "600 K": [0.075, 0.75, 6.9, 33], "900 K": [0.068, 0.67, 6.1, 29]}, "b": {"300 K": [0.088, 0.87, 7.5, null], "600 K": [0.08, 0.79, 7.0, 29], "900 K": [0.07, 0.69, 6.1, 25]}, "c": {"300 K": [0.027, 0.27, 2.8, null], "600 K": [0.027, 0.27, 2.6, 12], "900 K": [0.025, 0.25, 2.4, 11]}}, "undoped_seebeck_coefficient_microvolt_per_K": {"900 K": -155}, "undoped_seebeck_coefficient_with_scattering_by_density_of_states_microvolt_per_K": {"900 K": -441}, "undoped_seebeck_coefficient_by_axis_microvolt_per_K": {"a": {"900 K": -698}, "b": {"900 K": -121}, "c": {"900 K": 409}}, "undoped_conductivity_over_relaxation_time_1e18_per_ohm_m_s": {"900 K": 4.7e-05}, "undoped_conductivity_over_relaxation_time_by_axis_1e18_per_ohm_m_s": {"a": {"900 K": 4.2e-05}, "b": {"900 K": 6.2e-05}, "c": {"900 K": 3.7e-05}}, "undoped_carriers_of_each_sign_per_cm3": {"900 K": 500000000000000.0}, "fermi_level_above_the_conduction_band_bottom_eV": {"300 K": [-0.05, 0.01, 0.15, null], "600 K": [-0.17, -0.04, 0.14, 0.49], "900 K": [-0.3, -0.12, 0.1, 0.44]}, "conductivity_mass_in_electron_masses": {"300 K": [0.43, 0.44, 0.48, null], "600 K": [0.46, 0.47, 0.51, 1.2], "900 K": [0.52, 0.52, 0.58, 1.3]}, "seebeck_mass_in_electron_masses": {"300 K": [0.47, 0.47, 0.46, null], "600 K": [0.47, 0.47, 0.46, 0.54], "900 K": [0.47, 0.47, 0.48, 0.56]}, "highest_power_factor_over_relaxation_time_1e10_W_per_m_K2_s": {"300 K": 3.1, "600 K": 7.7, "900 K": 12}, "doping_at_that_power_factor_per_cm3": {"300 K": 2e+19, "600 K": 6e+19, "900 K": 1e+20}, "seebeck_coefficient_at_that_power_factor_microvolt_per_K": {"300 K": -141, "600 K": -148, "900 K": -156}, "gap_of_these_bands_eV": 1.82}, "structure": {"cell": {"a": 6.436, "b": 7.096, "c": 8.528}, "sites": [["Ca", "2a", 0, 0, 0], ["Au", "4h", 0.5, 0.2819, 0], ["Sn", "2d", 0, 0.5, 0], ["S", "8k", 0.2091, 0.2891, 0.8404]], "relaxed_in": "r²SCAN+rVV10", "starting_structure": "a calculated one from the Alexandria database"}, "ground_state": {"method": "r²SCAN+rVV10", "program": "dft", "energy_above_hull_meV_per_atom": 90, "magnetic_order": "none"}, "notes_on_the_results": {"notes": ["The bands are r²SCAN's, corrected by a fit to HSE06's own levels at 57 k-points. Near the edges the fit misses a point that is left out of it by about 2 meV, on average.", "The bands have a gap of 1.82 eV, against a gap of 1.34 eV in r²SCAN with spin–orbit coupling.", "Within 0.3 eV of their bottom, the conduction bands have minima at Γ (one valley).", "The sums count the calculated bands' states within 1.2 eV of the band edges, with BoltzTraP2's limit on the Fermi function's argument (fd._FD_XMAX) set to 60. For the second set, our script finds the mean squared velocity at each energy in bins of 0.005 meV, on up to eight randomly shifted k-meshes.", "BoltzTraP2 interpolated the bands from 177 k-points that symmetry leaves distinct, and misses further points near the edges by about 1 meV. As a check, the sums were repeated with those further points in the interpolation, with other random shifts. That changes the given tables of Seebeck coefficients and conductivities by 2% or less, with a coefficient's size taken as at least 86 μV/K and at most 500.", "The undoped values hang on the gap, and the coefficient above all on the assumption that electrons and holes have the same relaxation time. At 900 K they hold only for a perfect crystal, since a real one's defects can outnumber so few carriers. At 300 and 600 K so few carriers cross the gap that they aren't given.", "A null Seebeck coefficient at one doping is where the Fermi level would lie over 0.5 eV beyond the gap, which wasn't calculated."]}, "run_times": {"this_property": ["r²SCAN single point, 2 runs (8 atoms): 10 s (48 k-points) and 19 s (192 k-points) on 4 vCPUs (AMD EPYC).", "r²SCAN single point with band energies, 2 runs (8 atoms, 48 k-points): 9 s (bands at 8 k-points) and 25 s (bands at 70 k-points) on 4 vCPUs (AMD EPYC).", "r²SCAN+SOC single point with band energies, 3 runs (8 atoms, 48 k-points): from 15 s (bands at 87 k-points) to 20 s (bands at 38 k-points) on 16 vCPUs, summing to 52 s.", "r²SCAN+SOC single point with band energies, 2 runs (8 atoms, 48 k-points): 32 s (bands at 8 k-points) and 46 s (bands at 9 k-points) on 4 vCPUs (Intel Xeon).", "Gaussian-process model of a hybrid's correction to the bands, 4 runs: 1 s each on 4 vCPUs (Intel Xeon), summing to 4 s.", "HSE06+SOC single point with band energies, 3 runs (8 atoms, 3×3×3 k-mesh, light settings): from 69 s (bands at 19 k-points) to 2.2 min (bands at 15 k-points) on 16 vCPUs, summing to 5.4 min.", "BoltzTraP2, band interpolation and Boltzmann transport, 2 runs (8 atoms, 8 bands): 11 s (177 irreducible k-points) and 15 s (217 irreducible k-points) on 4 vCPUs (Intel Xeon).", "BoltzTraP2, band interpolation and search for valleys (8 atoms, 8 bands, 177 irreducible k-points): 2 s on 4 vCPUs (Intel Xeon).", "Together these used 1.9 vCPU-hours."]}}